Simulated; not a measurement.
{"formula": "NiO", "space_group": "Fm-3m", "property": "surface energy and band edges", "of": {"face": "(1 1 0)", "termination": "NiO, with NiO at 1.48 Å beneath it as cut"}, "method": {"name": "r²SCAN+U (U = 2.4 eV on Ni) on a slab, with HSE06 for the band edges that are marked so", "program": "dft", "known_error": "Magnets with a gap are untested, and on ten faces of other crystals ionisation energies were on average 0.8 eV too low in r²SCAN and 0.4 eV off in HSE06, and up to 1.7 and 1.1 too low. No slab in those tests had a U."}, "notes": ["The slab was started in the crystal's magnetic order, and no other was tried at the face.", "The band edges are the crystal's own, and leave out the face's states in the gap.", "The moments are sizes, for each element's outermost atoms, however deep those lie. Each is within a sphere whose radius is about 0.4 of its atom's shortest bond, so a change in that bond at the face changes the value by that alone.", "The cut breaks 32.4 Ni–O (2.09 Å) bonds per nm², for the two new faces together.", "With a U, the d or f electrons at a face may have several states, and no other was sought.", "The slab is bare and stoichiometric. A learned potential (PET-OMat) chose its cut and starting positions, from which r²SCAN+U relaxed it, with its middle held. A reconstruction may have been missed.", "The remaining notes are on the crystal's structure and ground state.", "In our tests on oxides of divalent Mn or Ni, the gap in r²SCAN with a U was mostly too narrow, by up to 1.8 eV.", "r²SCAN+U can choose the wrong magnetic order, or give one to a crystal that really has none."], "caution": "The crystal's structure or ground state is in some doubt; see the notes after the results.", "values": {"surface_energy_J_per_m2": 2.26, "ionisation_energy_eV": 5.75, "electron_affinity_eV": 2.3, "ionisation_energy_hse06_eV": 6.15, "electron_affinity_hse06_eV": 1.67, "gap_at_face_eV": 1.51, "filled_surface_states_above_valence_top_eV": 0.72, "empty_surface_states_below_conduction_bottom_eV": 1.21, "tensile_surface_stress_averaged_over_directions_N_per_m": 2.4, "outer_atoms_move_out_from_slab_middle_A": {"Ni": -0.1, "O": -0.08}, "moment_within_spheres_of_topmost_atoms_μB": {"Ni": 1.59}, "their_moment_within_spheres_in_the_crystal_μB": {"Ni": 1.66}}, "measured": ["Measured on NiO (Fm-3m): electron affinity 1.8 eV (given as conduction band level).", "Measured on NiO (Fm-3m): electron affinity 1.8 eV.", "Measured on NiO (Fm-3m): ionisation energy 5.4 eV."], "structure": {"cell": {"a": 4.183}, "sites": [["Ni", "4a", 0, 0, 0], ["O", "4b", 0.5, 0.5, 0.5]], "relaxed_in": "r²SCAN+U (U = 2.4 eV on Ni)", "starting_structure": "a measured one from the Crystallography Open Database", "slab": {"atoms": 44, "thickness_A": 16.3, "surface_cell": {"a": 5.12, "b": 5.13, "gamma": 109.5}}}, "ground_state": {"method": "r²SCAN+U", "program": "dft", "energy_above_hull_meV_per_atom": 0, "magnetic_order": "antiferromagnetic"}, "notes_on_the_results": {"notes": ["The remaining notes are on the crystal's structure and ground state.", "The lowest calculated mixture of competing phases rests on the fitted energy of Ni, with which that metal's compounds are usually off by 0.1 eV for each of its atoms, and seldom by over 0.3. Alloys and other metal-rich compounds of Ni are left out in r²SCAN+U, and one of them might lower the mixture."]}, "run_times": {"this_property": ["The learned potential PET-OMat, first guess at the structure, which DFT may not use (4 atoms): 9 s on 4 vCPUs (AMD EPYC).", "The learned potential PET-OMat, screening and relaxations of candidate slabs, 3 runs (at most 96 atoms): from 16 s (1 face) to 35 s (7 faces) on 16 vCPUs, summing to 79 s.", "r²SCAN+U relaxation in a fixed cell, 6 runs (spin-polarised, cell with vacuum): from 47 s (28 atoms, 16 k-points, 4 steps) to 4.1 min (68 atoms, 12 k-points, 4 steps) on 16 vCPUs, summing to 13 min.", "r²SCAN+U single point, 7 runs (spin-polarised, cell with vacuum): from 48 s (28 atoms, 16 k-points) to 3.1 min (68 atoms, 12 k-points) on 16 vCPUs, summing to 11 min.", "r²SCAN+U single point, 5 runs (spin-polarised): from 8 s (4 atoms, 272 k-points) to 65 s (28 atoms, 9 k-points, cell with vacuum) on 4 vCPUs, summing to 2.5 min.", "r²SCAN+U single point with band energies, 3 runs (spin-polarised, cell with vacuum): from 98 s (36 atoms, 28 k-points, bands at 43 k-points) to 6.1 min (68 atoms, 12 k-points, bands at 29 k-points) on 16 vCPUs, summing to 10 min.", "r²SCAN+U single point with band energies (4 atoms, 196 k-points, bands at 1 k-point, spin-polarised): 3 s on 4 vCPUs (Intel Xeon).", "HSE06 single point with band energies (4 atoms, 196 k-points, bands at 4 k-points, spin-polarised): 20 s on 16 vCPUs (Intel Xeon).", "HSE06 single point, 3 runs (spin-polarised, cell with vacuum): from 7.7 min (24 atoms, 15 k-points) to 18 min (44 atoms, 6 k-points) on 16 vCPUs, summing to 34 min.", "Together these used 19 vCPU-hours.", "These runs were for 3 cuts of its faces together."]}}